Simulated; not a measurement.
{"formula": "ZrNI", "space_group": "Pmmn", "property": "effective masses", "method": {"name": "r²SCAN+rVV10 without spin–orbit coupling or phonons, as the bare bands' conductivity masses, averaged over each edge's carriers at 300 K", "program": "The DFT code and BoltzTraP2 26.3.1", "known_error": "In our tests against HSE06 with spin–orbit coupling, r²SCAN's mean masses were 8% off for the electrons of 12 semiconductors and 13% off for the holes of nine, which were mostly too light."}, "notes": ["The layers lie in the ab plane.", "A carrier's mass is the harmonic mean over directions.", "The distance to the next band is the least at one k-point, among the states within 0.1 eV of the edge.", "Spin–orbit coupling on its heavy atoms can change the masses markedly.", "Values are capped at 50 mₑ. A heavier mass is only rough, and the interpolation's noise can make it far too light.", "The remaining notes are on the crystal's structure and ground state.", "The gap in r²SCAN+rVV10 is typically 20 to 30% too narrow, by our tests.", "With spin–orbit coupling a gap in r²SCAN+rVV10 is usually too narrow, so it needn't be nearer the real one than the gap without."], "structure": {"origin_choice": 2, "cell": {"a": 3.746, "b": 4.1, "c": 9.475}, "sites": [["Zr", "2a", 0.25, 0.25, 0.0902], ["N", "2b", 0.25, 0.75, 0.0246], ["I", "2b", 0.25, 0.75, 0.6668]], "relaxed_in": "r²SCAN+rVV10", "starting_structure": "a calculated one from the Materials Project"}, "values": {"electron_mass_mₑ": 0.47, "electron_masses_by_direction_mₑ": {"along b": 0.31, "along a": 0.32, "along c": "over 50"}, "electron_mass_within_layers_mₑ": 0.31, "electron_density_of_states_mass_mₑ": 1.2, "effective_density_of_conduction_states_at_300_K_per_cm3": 3.5e+19, "conduction_bottom_at": "Γ", "distance_to_the_next_conduction_band_eV": 1.66, "hole_mass_mₑ": 0.45, "hole_masses_by_direction_mₑ": {"along a": 0.19, "along c": 1.4, "along b": 1.7}, "hole_mass_within_layers_mₑ": 0.34, "hole_density_of_states_mass_mₑ": 0.7, "effective_density_of_valence_states_at_300_K_per_cm3": 1.5e+19, "valence_top_at": "Γ", "distance_to_the_next_valence_band_eV": 0.15}, "ground_state": {"method": "r²SCAN+rVV10", "program": "dft", "energy_above_hull_meV_per_atom": 0, "magnetic_order": "none"}, "notes_on_the_results": {"notes": ["Electrons, whose edge lies at Γ: 0.31 mₑ along b, 0.32 along a and 25000 along c, with a harmonic mean of 0.47. Within the layers the mass runs from 0.31 mₑ along b to 0.32 along a, with a harmonic mean of 0.31. Their density-of-states mass, with all bands and valleys, is 1.25 mₑ. At the edge's own wavevector, the next band lies 1.78 eV higher. Among the states within 0.1 eV of the edge, that vertical distance falls to about 1.66 eV."]}, "run_times": {"this_property": ["r²SCAN+rVV10 single point with band energies, 2 runs (6 atoms, 60 k-points): 7 s (bands at 1 k-point) and 8 s (bands at 72 k-points) on 4 vCPUs (AMD EPYC).", "r²SCAN+rVV10 single point with band energies, 5 runs (6 atoms, 60 k-points): from 5 s (bands at 207 k-points) to 8 s (bands at 320 k-points) on 16 vCPUs (AMD EPYC), summing to 30 s.", "BoltzTraP2, band interpolation and Boltzmann transport (6 atoms, 4 bands, 746 irreducible k-points): 29 s on 4 vCPUs (AMD EPYC).", "Together these used 11 vCPU-minutes."]}}